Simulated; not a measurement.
{"what": "The least recoil energy that knocks Si₂HF₃ off a surface, as in sputtering and in the ion step of plasma atomic layer etching", "surface": "Si(111), with one H on each top Si atom, then modified (added HF: 3 in the cell, or 2.6 per nm²)", "kick": "It's given to the group Si₂HF₃, led by its Si, along the outward normal. All its atoms get the same velocity, whereas a real collision usually hits one. Of a recoil of the Si alone, only 25% would be the motion of the group as a whole, so its threshold could be quite different.", "series": "Other records change the material, its ending, the modifier, its coverage, the kicked atoms or the angle.", "method": "Born–Oppenheimer molecular dynamics in plane-wave PAW DFT, with r²SCAN in VASP, a cutoff of 400 eV and no dipole correction. It has a shifted 2×2 mesh, Gaussian smearing of 0.08 eV, whose free energy it follows, and the PAW files F, H and Si.", "search": "The kicked atoms are given one common velocity, and the rest start still, at 0 K. Velocity Verlet moves them on VASP's forces, with no thermostat and a time step that keeps each move under about 0.1 Å. As bonds stretch, the electrons are solved again from spin-polarised starts, and a lower state is taken. A trial near the threshold then goes back to about where that state became the lower. The energy that it still gains is added to the outward motion of the kicked atoms and their ligands. A trial ends once the leading atom has turned back, or has come clear, with whatever it carries, by 2.5 Å more than the covalent radii's sum and at least 4 Å, or by 0.8 Å less once it's over the whole slab and pulled by under 0.2 eV/Å. One that does neither in 1.6 ps or 700 steps, or that nears the slab's next image, counts as not leaving. One that is clear counts as leaving if it has energy to spare. That is its kinetic energy along the normal, less the binding that remains and the numerical drift of the total energy, of which a hot molecule, or one with atoms that weren't kicked, is charged only its rise's share. The binding comes from the slab and the fragment calculated apart, each neutral and as it stands. Kicks are tried until one that takes it off and one that doesn't lie within 6%. That assumes that a stronger kick never does less, which can fail where the atom runs into others or can take them with it. Where that seemed likely, a weaker kick was tried too.", "limits": "This is one site and one direction, and counts only the first flight. What leaves is taken to be neutral, and the electrons stay in their lowest state that was found. Their total spin is free to change, which a real flight may be too quick for, and would then cost more. There are no vibrations, which would spread the threshold, and no spin–orbit coupling, which would lower it for a heavy open-shell atom. It isn't the ion energy at which sputtering begins, since an ion passes on only part of its energy, and that has to be turned outwards.", "check_against_measurements": "Three thresholds in r²SCAN were checked against electron-beam damage. A threshold's largest part is the energy to free an atom, which was checked by 24 elements' cohesive energies, without zero-point or spin–orbit terms. In r²SCAN those are a mean of 0.36 eV (6%) off, and the differences between elements 0.51 eV (25%), of which 94% have the right sign. The three thresholds meet the marks that were set beforehand, but those differences miss theirs, of 20%, so a comparison between elemental solids is rough. Si's own cohesive energy is 4.67 eV, 0.2% over its sublimation enthalpy at 298 K (CODATA, 1989). Its bonds to other elements weren't checked.", "slab": "F₃H₂₁Si₅₄, over 115 Å². The slab was cut from the bulk crystal, with 3 bilayers and an H-capped back. The lowest bilayer and its H are held. The modified layer is the lowest, in r²SCAN+rVV10 in our DFT code, of those that learned potentials proposed after 7,464 trial structures. A plasma leaves a layer that is less ordered, and often thicker. Its lattice is r²SCAN+rVV10's, from our DFT code. Its free atoms were relaxed in r²SCAN in VASP, to a largest force of 0.04 eV/Å.", "threshold_in_r²SCAN": {"eV": 15.5, "between_eV": [15.12, 15.97], "found": "as the middle of those two kicks, to within 2.7%", "the_Si_leaves_just_above_it_as": "Si₂HF₃, so stretched that it may come apart", "ratio_to_the_frozen_removal_energy": 3.08}, "doubts": ["Some of these results are doubtful; see the notes after them."], "the_kicked_atoms": {"about": "In r²SCAN, before the kick. Bonds are judged by distance, up to 1.25 times the covalent radii's sum, but none is counted between a compound's cations, and only one for an H on a non-metal. Bader's charges scatter by about 0.1 e between like atoms, and divide a bond between the host's own atoms unreliably.", "kicked_mass_Da": 114.2, "depth_of_the_Si_under_the_highest_atom_Å": 2.96, "bonds_to_the_rest_Å": {"Si–Si": [2.33, 2.33]}, "bonds_within_the_group_Å": {"Si–Si": [2.32], "Si–H": [1.47], "Si–F": [1.59, 1.59, 1.59]}, "Bader_charges_e": {"the_kicked_Si": 0.86, "the_whole_group": -0.18, "mean_of_the_atoms_that_hold_it": {"Si": -0.04}}, "the_slab's_gap_on_these_k_points_eV": 1.56}, "frozen_removal_energy": {"about": "The energy to take the kicked atoms far away with every atom frozen, theirs and the slab's, as single points on the r²SCAN structure. The slab and the free atoms are each neutral, and each the lowest that a few starting spins led to. The other methods start from r²SCAN's electronic states, and only rVV10 has long-range dispersion. Nothing relaxes, so it's more than a desorption energy.", "eV": {"r²SCAN": 5.04, "r²SCAN+rVV10": 5.38, "PBEsol": 4.98, "RPBE": 4.09, "HSE06": 4.91}, "the_methods": "agree that it costs energy", "spread_eV": 1.29, "spread_%_of_r²SCAN's": 25.6, "moments_in_r²SCAN_μB": {"free Si₂HF₃": 0, "the slab that is left": 0.0}}, "trials_in_r²SCAN": [{"kick_eV": 7.359, "outcome": "the Si turned back", "kicked_atoms_that_tore_off_the_Si": ["SiF₃"], "others_that_flew_clear_and_were_taken_out": ["SiF₃, with 1.35 eV along the normal"], "after_fs": 123, "steps_calculated": 88, "highest_rise_of_the_group's_centre_Å": 2.3, "gained_by_changes_of_spin_state_eV": 0.04, "drift_of_the_total_energy_%_of_the_kick": 1.2}, {"kick_eV": 9.199, "outcome": "the Si turned back", "kicked_atoms_that_tore_off_the_Si": ["SiF₃"], "others_that_flew_clear_and_were_taken_out": ["SiF₃, with 2.77 eV along the normal"], "after_fs": 103, "steps_calculated": 69, "highest_rise_of_the_group's_centre_Å": 2.43, "gained_by_changes_of_spin_state_eV": 0.01, "drift_of_the_total_energy_%_of_the_kick": 0.9}, {"kick_eV": 11.5, "outcome": "the Si turned back", "kicked_atoms_that_tore_off_the_Si": ["SiF₃"], "others_that_flew_clear_and_were_taken_out": ["SiF₃, with 4.41 eV along the normal"], "after_fs": 101, "steps_calculated": 68, "highest_rise_of_the_group's_centre_Å": 2.67, "gained_by_changes_of_spin_state_eV": 0.03, "drift_of_the_total_energy_%_of_the_kick": 0.9}, {"kick_eV": 14.32, "outcome": "the Si turned back", "kicked_atoms_that_tore_off_the_Si": ["SiF₃"], "others_that_flew_clear_and_were_taken_out": ["SiF₃, with 6.2 eV along the normal"], "after_fs": 104, "steps_calculated": 75, "highest_rise_of_the_group's_centre_Å": 3.22, "gained_by_changes_of_spin_state_eV": 0.02, "drift_of_the_total_energy_%_of_the_kick": 0.9}, {"kick_eV": 15.12, "outcome": "the Si turned back", "kicked_atoms_that_tore_off_the_Si": ["SiF₃"], "others_that_flew_clear_and_were_taken_out": ["SiF₃, with 6.58 eV along the normal"], "after_fs": 119, "steps_calculated": 85, "highest_rise_of_the_group's_centre_Å": 3.47, "gained_by_changes_of_spin_state_eV": 0.02, "drift_of_the_total_energy_%_of_the_kick": 0.9}, {"kick_eV": 15.97, "outcome": "Si₂HF₃ leaves, and is so stretched that it may come apart", "after_fs": 105, "steps_calculated": 83, "highest_rise_of_the_group's_centre_Å": 3.98, "kinetic_energy_along_the_normal_eV": 7.34, "binding_that_remains_eV": 0.16, "spare_eV": 7.05, "gained_by_changes_of_spin_state_eV": 0.02, "drift_of_the_total_energy_%_of_the_kick": 0.8}, {"kick_eV": 17.82, "outcome": "Si₂HF₃ leaves", "after_fs": 81, "steps_calculated": 66, "highest_rise_of_the_group's_centre_Å": 3.81, "kinetic_energy_along_the_normal_eV": 10.55, "binding_that_remains_eV": 0.16, "spare_eV": 10.25, "gained_by_changes_of_spin_state_eV": 0.04, "drift_of_the_total_energy_%_of_the_kick": 0.8}], "the_slowest_flight_that_left": {"about": "In r²SCAN, after the kick of 15.97 eV. The rise, the kinetic energy and the pull are along the normal, for the centre of mass of the kicked atoms with any ligands that hung on them, less any that have broken away. Their moment is that within the PAW spheres, which hold only part of it.", "columns": ["fs", "rise_Å", "kinetic_energy_eV", "the_cell's_potential_energy_eV", "pull_back_eV_per_Å", "moment_μB"], "rows": [[10.3, 0.53, 15.28, 0.67, 2.36, 0.0], [20.8, 1.05, 13.76, 1.87, 3.29, 0.0], [31.3, 1.54, 12.12, 3.07, 3.28, 0.0], [41.8, 2.0, 10.61, 4.27, 3.24, 0.0], [55.3, 2.55, 9.13, 5.72, 1.7, 0.4], [67.3, 3.01, 8.35, 6.61, 1.57, 0.43], [80.8, 3.51, 7.69, 7.42, 0.82, 0.0]], "hardest_pull_eV_per_Å": 3.41, "at_a_rise_of_Å": 1.41, "as_Si₂HF₃_comes_clear": {"angle_from_the_normal_deg": 5, "kinetic_energy_of_its_sideways_motion_eV": 0.05, "kinetic_energy_of_its_rotation_and_vibration_eV": 0.08, "kinetic_energy_of_the_slab_eV": 0.36, "largest_move_of_an_atom_of_the_slab_Å": 0.65}}, "tests_of_the_method": {"The frozen removal energy in r²SCAN on a Γ-centred 3×3 mesh": {"eV": 5.04, "difference_eV": 0.0, "difference_%": 0.0}, "The frozen removal energy in r²SCAN with harder or semicore PAW files at 600 eV": {"eV": 5.02, "difference_eV": -0.02, "difference_%": -0.4}}, "structure": {"about": "In Å, with atoms counted from 0.", "cell": [[11.531, 0.0, 0.0], [-5.766, 9.986, 0.0], [0.0, 0.0, 25.6]], "symbols": ["Si", "Si", "Si", "Si", "Si", "Si", "Si", "Si", "Si", "Si", "Si", "Si", "Si", "Si", "Si", "Si", "Si", "Si", "H", "H", "H", "H", "H", "H", "H", "H", "H", "Si", "Si", "Si", "Si", "Si", "Si", "Si", "Si", "Si", "Si", "Si", "Si", "Si", "Si", "Si", "Si", "Si", "Si", "Si", "Si", "Si", "Si", "Si", "Si", "Si", "Si", "H", "H", "H", "H", "F", "F", "H", "F", "Si", "Si", "Si", "Si", "Si", "Si", "Si", "Si", "Si", "Si", "H", "H", "H", "H", "H", "H", "H"], "positions": [[1.922, 7.767, 3.496], [5.766, 1.11, 3.496], [3.844, 4.438, 3.496], [5.766, 7.767, 3.496], [9.609, 1.11, 3.496], [7.687, 4.438, 3.496], [-1.922, 7.767, 3.496], [1.922, 1.11, 3.496], [0.0, 4.438, 3.496], [0.0, 6.658, 4.28], [3.844, 0.0, 4.28], [1.922, 3.329, 4.28], [3.844, 6.658, 4.28], [7.687, 0.0, 4.28], [5.766, 3.329, 4.28], [-3.844, 6.658, 4.28], [0.0, 0.0, 4.28], [-1.922, 3.329, 4.28], [1.922, 7.767, 2.0], [5.766, 1.11, 2.0], [3.844, 4.438, 2.0], [5.766, 7.767, 2.0], [9.609, 1.11, 2.0], [7.687, 4.438, 2.0], [-1.922, 7.767, 2.0], [1.922, 1.11, 2.0], [0.0, 4.438, 2.0], [3.836, 6.654, 6.63], [7.684, -0.002, 6.636], [5.762, 3.327, 6.638], [-3.844, 6.653, 6.624], [-5.769, 9.987, 6.623], [-1.921, 3.328, 6.64], [-0.002, 6.654, 6.631], [3.863, 0.011, 6.608], [1.919, 3.328, 6.631], [1.918, 5.544, 7.425], [-0.009, 8.87, 7.421], [3.834, 2.213, 7.424], [5.763, 5.554, 7.415], [3.847, 8.872, 7.414], [7.686, 2.217, 7.426], [-1.927, 5.555, 7.422], [-3.821, 8.889, 7.341], [0.006, 2.209, 7.422], [5.753, 5.512, 9.765], [3.81, 8.883, 9.764], [7.68, 2.215, 9.778], [-5.952, 7.657, 10.658], [-0.012, 8.881, 9.772], [3.841, 2.206, 9.774], [5.76, 1.105, 10.55], [5.404, 7.562, 12.972], [-2.86, 8.303, 11.182], [5.76, 1.104, 12.043], [-3.755, 8.928, 8.828], [-4.686, 8.381, 10.466], [-4.902, 6.786, 13.622], [5.409, 9.013, 13.619], [7.682, 9.999, 11.152], [4.091, 6.838, 13.492], [-1.938, 5.545, 9.772], [-0.011, 2.206, 9.772], [1.905, 5.538, 9.778], [3.839, 4.418, 10.514], [1.904, 7.773, 10.512], [7.683, 4.432, 10.55], [9.602, 1.107, 10.55], [-0.032, 4.419, 10.507], [-1.612, 7.581, 10.87], [1.913, 1.46, 10.865], [-0.985, 7.223, 12.174], [3.864, 4.407, 12.005], [9.602, 1.099, 12.042], [7.675, 4.433, 12.041], [1.917, 2.16, 12.18], [-0.044, 4.411, 11.999], [1.904, 7.803, 12.003]], "held_atoms": [0, 1, 2, 3, 4, 5, 6, 7, 8, 9, 10, 11, 12, 13, 14, 15, 16, 17, 18, 19, 20, 21, 22, 23, 24, 25, 26], "kicked_atoms": [48, 52, 57, 58, 60, 56], "direction_of_the_kick": [0, 0, 1], "moves_of_over_0.2_Å_by_the_end_of_the_trial_at_15.97_eV": {"Si 39": [0.01, 0.09, 0.49], "Si 40": [0.08, -0.04, 0.49], "Si 45": [-0.08, 0.38, 0.5], "Si 46": [0.3, -0.26, 0.52], "Si 48": [-0.45, -0.24, 3.26], "Si 52": [-0.17, -0.09, 4.72], "H 53": [-0.14, -0.01, -0.38], "H 56": [-0.34, -0.31, 3.41], "F 57": [-0.11, -0.1, 4.63], "F 58": [-0.14, -0.04, 4.61], "H 59": [-0.06, -0.1, -0.34], "F 60": [-0.07, -0.04, 5.0], "Si 64": [-0.04, 0.09, 0.21], "Si 65": [0.06, -0.08, 0.21], "Si 66": [0.06, 0.06, 0.2], "Si 67": [0.08, 0.02, 0.2], "H 71": [-0.29, 0.13, -0.01], "H 72": [-0.29, -0.05, 0.19], "H 73": [0.08, 0.29, 0.18], "H 74": [0.28, -0.07, 0.18], "H 75": [-0.04, -0.28, -0.01], "H 77": [-0.19, -0.23, 0.18]}}, "notes_on_the_results": {"doubts": ["A kick of 7.359 eV already tears SiF₃ off the Si, which stays. So the kick that the Si needs doesn't show how strongly it's held."]}, "run_times": ["r²SCAN relaxation in VASP (78 atoms): 417 s on 32 vCPUs (AMD EPYC).", "single point in VASP (r²SCAN), 8 runs (72 to 78 atoms): 92 to 1,574 s each on 32 vCPUs (AMD EPYC, Intel Xeon).", "single points of a free atom or molecule in VASP, in several spin states (r²SCAN), 4 runs (6 atoms): 72 to 161 s each on 16 vCPUs (AMD EPYC, Intel Xeon).", "a leg of a r²SCAN trajectory in VASP, 12 runs (78 atoms): 215 to 4,722 s each on 32 vCPUs (AMD EPYC, Intel Xeon).", "single points in VASP (r²SCAN, r²SCAN+rVV10, PBEsol, RPBE), 2 runs (72 to 78 atoms): 142 to 575 s each on 32 vCPUs (AMD EPYC, Intel Xeon).", "single points of a free atom or molecule in VASP, in several spin states (r²SCAN, r²SCAN+rVV10, PBEsol, RPBE) (6 atoms): 101 s on 16 vCPUs (AMD EPYC).", "r²SCAN single point in VASP, with Bader's charges by critic2 (78 atoms): 123 s on 32 vCPUs (Intel Xeon).", "single points in VASP (r²SCAN, HSE06), 2 runs (72 to 78 atoms): 759 to 2,059 s each on 32 vCPUs (AMD EPYC, Intel Xeon).", "single points of a free atom or molecule in VASP, in several spin states (r²SCAN, HSE06) (6 atoms): 81 s on 16 vCPUs (Intel Xeon)."]}